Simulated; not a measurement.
{"formula": "CaInMo2O8", "space_group": "I-4", "property": "lattice thermal conductivity", "of": {"temperature_K": 300}, "method": {"name": "harmonic phonons by finite displacements in r²SCAN+U", "program": "Our DFT code for the forces and phonopy 4.13 for the interpolation, with our own scripts for the force constants and sums", "known_error": "In our tests of r²SCAN, 11 of 136 crystals with a measured structure had an imaginary mode, and in 7 crystals whose lowest mode was at 20i to 73i cm⁻¹, VASP's lay within 9 cm⁻¹ of it."}, "notes": ["Its magnetic state has less symmetry than its space group, as has any distortion that comes with it, which can split modes, and where it makes two kinds of one named point, the softer is listed.", "Wavevectors q are in the reciprocal axes of the conventional cell.", "The remaining notes are on the crystal's structure and ground state.", "The gap in r²SCAN+U may be too narrow, but a U on Mo or W can also open a gap in a crystal that is really a metal.", "r²SCAN+U can choose the wrong magnetic order, or give one to a crystal that really has none.", "A U can give moments to a compound with one d electron that really has none, as it does the metal SrVO₃, and VO₂, whose ions really pair."], "structure": {"cell": {"a": 5.094, "c": 11.222}, "sites": [["Ca", "2a", 0, 0, 0], ["In", "2c", 0, 0.5, 0.25], ["Mo", "2b", 0, 0, 0.5], ["Mo", "2d", 0, 0.5, 0.75], ["O", "8g", 0.1682, 0.2413, 0.4142], ["O", "8g", 0.186, 0.7572, 0.8302]], "relaxed_in": "r²SCAN+U (U = 2.7 eV on Mo)", "starting_structure": "a calculated one from the Alexandria database"}, "values": {"conductivity_W_per_m_K": null}, "ground_state": {"method": "r²SCAN+U", "program": "our DFT code", "energy_above_hull_meV_per_atom": 60, "magnetic_order": "antiferromagnetic"}, "notes_on_the_results": {"notes": ["No conductivity was calculated, since the Boltzmann equation needs every phonon to be real.", "There are imaginary modes at 3 of the 6 wavevectors that were calculated. The lowest calculated mode is 13i cm⁻¹ at q = (1/2, 0, 1/2). It has 54% of its kinetic energy on Mo, 31% on O and 13% on In. O moves furthest. So the crystal would probably distort at 0 K, unless zero-point motion prevents it. Heat can make such a structure stable, which harmonic phonons can't show. The interpolation between the waves goes down to 46i cm⁻¹, which may be its own error."]}, "run_times": {"this_property": ["Our DFT code, r²SCAN+U single point, 169 runs (spin-polarised): from 28 s (24 atoms, 96 k-points) to 4.0 min (48 atoms, 48 k-points) on 16 vCPUs, summing to 4.6 h.", "Our DFT code, PBEsol+U single point, 4 runs (24 atoms, spin-polarised): from 16 s (3×3×3 k-mesh, light settings) to 72 s (32 k-points) on 4 vCPUs (Intel Xeon), summing to 2.2 min.", "Our DFT code, PBEsol+U single point (24 atoms, 150 k-points, spin-polarised): 72 s on 16 vCPUs (Intel Xeon).", "Our DFT code, PBEsol+U search for the lowest filling of the orbitals, 2 runs (24 atoms, spin-polarised, light settings): 17 s (12 k-points) and 67 s (8 k-points) on 4 vCPUs (Intel Xeon).", "Our DFT code, PBEsol+U relaxation (24 atoms, 32 k-points, spin-polarised, 15 steps): 93 s on 16 vCPUs (Intel Xeon).", "Our DFT code, PBEsol+U single point with band energies, 3 runs (24 atoms, 150 k-points, spin-polarised): from 69 s (bands at 17 k-points) to 86 s (bands at 79 k-points) on 16 vCPUs (Intel Xeon), summing to 3.8 min.", "Our DFT code, PBEsol+U DFPT permittivity and Born charges with their ground state (24 atoms, 60 k-points, further k-points of its own for the field's response, spin-polarised): 3.4 min on 16 vCPUs (Intel Xeon).", "phonopy, phonon spectrum and thermal properties from given force constants (12 atoms): 18 s on 4 vCPUs (Intel Xeon).", "phonopy, phonon density of states from given force constants (12 atoms): 8 s on 4 vCPUs (Intel Xeon).", "Together these used 77 vCPU-hours."]}}